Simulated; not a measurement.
{"formula": "Ca4RuSn", "space_group": "C2/c", "property": "Mössbauer parameters", "of": {"nucleus": "99Ru"}, "method": {"name": "r²SCAN", "program": "dft", "known_error": "In our tests its isomer shifts missed 11 measured ones by 0.06 mm/s on average, of a range of 1.9."}, "notes": ["The parameters are for atoms at rest. Velocities are for the γ ray of 89.4 keV. The coupling is eQVzz, for the excited level's tabulated quadrupole moment Q of +231 mb (Stone, IAEA, INDC(NDS)-0833, 2021).", "The hyperfine field rests on the calculated magnetic order, leaves out its orbital and dipolar parts, which can be as large, and isn't given as a value. In our tests on two oxides, with parallel spins, it was 0.9 and 2.9 times the measured one.", "The isomer shift is against Ru metal, from the density at the nucleus by a straight line that is fitted to the measured shifts of 11 sites. Four of those are complex ions, which we calculated in salts of our own choice. We haven't compared this nucleus's calculated couplings with measured ones.", "Spin–orbit coupling is left out, which can move the gradients at and beside Sn. In our tests it moved some heavy elements' by next to nothing, and Bi's in Bi₂Se₃ by over half.", "The gradients are those of the magnetic state, whose order, uneven filling of the orbitals or slight distortion can give a site a gradient or an asymmetry that the structure's symmetry forbids.", "The remaining notes are on the crystal's structure and ground state.", "The magnetic orders were compared without spin–orbit coupling, which is strong on Ru, and can change which is lowest.", "r²SCAN can give a metal moments that are too large, or that the real one lacks, and can choose the wrong order."], "caution": "Some of these results are doubtful; see the notes after them.", "values": {"sites": {"Ru": {"isomer_shift_mm_per_s": 0.03, "quadrupole_coupling_mm_per_s": -0.08, "Vzz_1e21_V_per_m2": -1.08, "asymmetry": 0.71, "Vzz_axis": "at 17° to its shortest bond (to Ru)", "contact_hyperfine_field_T": null}}}, "structure": {"cell": {"a": 9.194, "b": 14.344, "c": 5.675, "beta": 110.07}, "sites": [["Ca", "8f", 0.1183, 0.1683, 0.0626], ["Ca", "8f", 0.2044, 0.4331, 0.3462], ["Ru", "4e", 0, 0.002, 0.25], ["Sn", "4e", 0, 0.6353, 0.25]], "relaxed_in": "r²SCAN", "starting_structure": "a calculated one from the Alexandria database"}, "ground_state": {"method": "r²SCAN", "program": "dft", "energy_above_hull_meV_per_atom": 90, "magnetic_order": "ferromagnetic", "kind_of_order_is_decided_in_this_method": false}, "notes_on_the_results": {"notes": ["At Ru, a coarser mesh of k-points changes the quadrupole coupling by 0.02 mm/s.", "At Ru the calculation gives a contact hyperfine field of −7.2 T, counted as positive along the crystal's net spin moment.", "By Löwdin's projections, Ru's d orbitals hold 7.62 electrons, and dxy + dx²−y² − (dxz + dyz)/2 − dz² is +0.28, with z along the axis of Vzz. These counts move charge from anions to cations, so they compare only between sites with like neighbours, and to about 0.03 electron. A positive imbalance makes Vzz more positive, but uneven p orbitals, which aren't counted, often outweigh it.", "The remaining notes are on the crystal's structure and ground state.", "In the search of magnetic orders, one start lost its moments as it relaxed, and ended about 29 meV per atom below the ground state that is given, in another structure. So the crystal has a lower form."]}, "run_times": {"this_property": ["r²SCAN single point with electric field gradients, 2 runs (12 atoms, spin-polarised): 62 s (270 k-points) and 2.2 min (528 k-points) on 16 vCPUs (AMD EPYC).", "r²SCAN single point (12 atoms, 324 k-points, spin-polarised): 71 s on 16 vCPUs (AMD EPYC).", "Together these used 71 vCPU-minutes."]}}